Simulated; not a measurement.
{"subject": "Diffusion of one Cu adatom at an A step (with a square microfacet), with In in every second site of its edge, of Cu(111)", "series": ["Cu adatoms at an A step (with a square microfacet) of Cu(111), with a solute in its edge, in which the solute changes"], "substrate": "The cell has Cu₇₈In₂ and one adatom, in 10.07 × 10.38 Å at 90°, and is 23.7 Å high. It was cut from the fcc crystal (a = 3.561 Å in r²SCAN+rVV10), with close-packed rows along x, and its lowest 40 atoms are held. The slab is the vicinal (3 2 2) face, whose straight steps have no kinks and lie only four or five rows apart. The added element's arrangement is a chosen model, and wasn't compared with others, such as mixed, clustered or misfitted ones. The clean slab was relaxed in each semilocal method, also from one random shake, which found nothing lower by over 0.02 eV. No other reconstruction was tried, whatever the real face does.", "method": {"r²SCAN+rVV10": "Plane-wave PAW in the DFT code, with a cutoff of 450 eV (the middle of a smooth one), 3 × 3 k-points centred on Γ, Gaussian smearing of 0.15 eV extrapolated to zero, and a dipole correction. Sites and saddles were run without spin, unless a test of each found a lower magnetic state. Each site and saddle is converged to 0.03 eV/Å on DFT's own forces, and each saddle's DFT curvature along its path is negative or nearly zero, unless a doubt says otherwise. Forces had an SCF tolerance of 1e-6 eV an atom, which is looser than the default. Each energy had the default, and the program's search for lower electronic states.", "PBEsol": "Converged in the same way at its own lattice constant (+0.1%), with a cutoff of 420 eV. Its points began at r²SCAN+rVV10's, and it had no search of its own for other sites or paths.", "RPBE": "Converged in the same way at its own lattice constant (+3.2%), with a cutoff of 420 eV. Its points began at r²SCAN+rVV10's, and it had no search of its own for other sites or paths.", "search": "The learned potential PET-MAD-S v1.6.0, corrected to this case's 34 r²SCAN+rVV10 points, proposed the structures. From 20 unlike places it found 6 sites and traced 6 paths between sites, and 3 exchanges with one surface atom, of which DFT followed the lowest if it came within about 0.6 eV of the hops. Every energy here is DFT's, but which sites a saddle joins, and the stability of each point in other directions, rest on that corrected potential.", "left_out": "The energies have no zero-point or thermal part, and no spin–orbit coupling. The cell is neutral, and the surface has no defects but those named."}, "known_errors": ["Against 5 measured barriers along steps, r²SCAN+rVV10's median error is 35% (0.27 eV), and against 10 measured Ehrlich–Schwoebel barriers it is 0.15 eV (120% of their mean size), with 0.68 eV the worst. PBEsol's are 39% and 136%, and RPBE's 30% and 98%. Always guessing the median measured value would err by 18% and 0.05 eV (44%), so both miss our marks. It was noticed afterwards that one measured descent probably counts from a trap at the step's brink. Counted so, r²SCAN+rVV10's median error falls to 0.10 eV (85%), which still misses. Real steps have kinks, at which descent can be easier. On flat faces, mostly of metals, r²SCAN+rVV10's barriers have a median error of 26% against 87 measurements, which misses our mark of 20%.", "Against 26 measured adsorption energies of metal atoms, nearly all on metals, r²SCAN+rVV10's median error is 26% (0.53 eV; always guessing the measured median gives 15%), and it binds too strongly in 21. That misses our mark of 10%.", "A harder search from other starts, begun on another potential, was made for 7 random cases of this sort (1 slower one had not ended, and may do worse). It changed none of 27 barriers by over 0.03 eV, and 1 more had a value in only one of the searches. Rearranged structures are only met by chance, and it met one over 0.1 eV below the usual search's lowest in none of those cases.", "In 4 random cases at steps, one more layer with a finer k-mesh and more vacuum changed barriers by a mean of 0.02 eV (4% of their mean size) and at most 0.05 eV, and adsorption energies by a mean of 0.01 eV (1% or less of their mean size) and at most 0.01 eV. It changed one case's Ehrlich–Schwoebel barriers by more, from +0.09 to -0.06 eV by a hop, and from -0.07 to -0.16 by exchange. Wider terraces weren't tried. "], "meanings": "An adsorption energy is from the clean slab and the free atom, and is negative where the atom binds. The terrace's hop runs along the step, between the first and second rows behind the edge's own. A barrier for descending counts from the lowest site at the brink, or from the terrace's if the brink has none. An Ehrlich–Schwoebel barrier is the descent's saddle less that of the terrace's hop. In an exchange the adatom takes the place of an atom of the edge, and pushes it out to the step's foot. Exchange on the terrace and along the foot isn't covered, though on some (100) faces it is the terrace's easier move.", "doubts": ["Some of these results are doubtful; see the notes after them."], "energies_eV": {"barrier for hopping on the terrace": {"r²SCAN+rVV10": 0.061, "PBEsol": 0.058, "RPBE": 0.052}, "barrier for hopping along the step's foot": {"r²SCAN+rVV10": 0.317, "PBEsol": 0.324, "RPBE": 0.262}, "barrier for descending by a hop": {"r²SCAN+rVV10": 0.623, "PBEsol": 0.617, "RPBE": 0.453}, "Ehrlich–Schwoebel barrier, by a hop": {"r²SCAN+rVV10": 0.492, "PBEsol": 0.466, "RPBE": 0.322}, "barrier for descending by exchange": {"r²SCAN+rVV10": 0.167, "PBEsol": 0.185, "RPBE": 0.18}, "Ehrlich–Schwoebel barrier, by exchange": {"r²SCAN+rVV10": 0.036, "PBEsol": 0.035, "RPBE": 0.049}, "energy at the step's foot, from the terrace": {"r²SCAN+rVV10": -0.704, "PBEsol": -0.703, "RPBE": -0.531}, "adsorption energy at the step's foot": {"r²SCAN+rVV10": -3.833, "PBEsol": -3.762, "RPBE": -2.804}, "adsorption energy in the rearranged structure": {"r²SCAN+rVV10": -4.074}}, "agreement_between_methods": ["The barrier for hopping along the step's foot spans 0.062 eV among these 3 methods, or 21% of their mean size.", "The adsorption energy at the step's foot spans 1.029 eV among these 3 methods, or 30% of their mean size.", "Of descent by a hop and descent by exchange, descent by exchange is lower in r²SCAN+rVV10, PBEsol and RPBE.", "They agree on the sign of each energy that more than one of them gives."], "rates_per_second": {"about": "At 25, 100, 250 and 400 °C, for crossing one copy of that saddle from the site that its barrier counts from, by transition-state theory with no tunnelling or recrossing. Every method takes r²SCAN+rVV10's prefactors, which treat the adatom alone, on a held slab, as a quantum harmonic oscillator. The prefactors haven't been checked against measurements, and an error of 0.1 eV in a barrier changes a rate 49-fold at 25 °C and 5.6-fold at 400 °C.", "hopping on the terrace": {"prefactor": "2.0e12, 2.0e12, 2.0e12, 2.0e12 (from vibrations of 2.5, 2.8 and 5.8 THz at the site, and 3.6 and 5.9 THz across the saddle)", "note": "The barrier is under 3 kT from 25 °C in r²SCAN+rVV10, PBEsol and RPBE. The motion is then no longer by separate hops, and the rate is only a scale.", "r²SCAN+rVV10": "1.8e11, 3.0e11, 5.1e11, 6.9e11", "PBEsol": "2.1e11, 3.3e11, 5.5e11, 7.3e11", "RPBE": "2.6e11, 3.9e11, 6.2e11, 8.1e11", "fastest_over_slowest": "1.4, 1.3, 1.2, 1.2"}, "hopping along the step's foot": {"prefactor": "3.3e12, 3.3e12, 3.3e12, 3.3e12 (from vibrations of 3.2, 4.5 and 5.1 THz at the site, and 4.2 and 5.3 THz across the saddle)", "r²SCAN+rVV10": "1.4e7, 1.7e8, 2.9e9, 1.4e10", "PBEsol": "1.1e7, 1.4e8, 2.5e9, 1.2e10", "RPBE": "1.2e8, 9.5e8, 9.8e9, 3.6e10", "fastest_over_slowest": "11, 6.9, 4, 2.9"}, "descending by a hop": {"prefactor": "6.0e12, 6.0e12, 6.0e12, 6.0e12 (from vibrations of 2.4, 3.2 and 5.8 THz at the site, and 1.2 and 5.9 THz across the saddle)", "r²SCAN+rVV10": "1.8e2, 2.3e4, 6.0e6, 1.3e8", "PBEsol": "2.2e2, 2.8e4, 6.8e6, 1.4e8", "RPBE": "1.3e5, 4.6e6, 2.6e8, 2.4e9", "fastest_over_slowest": "7.5e2, 2.0e2, 43, 19"}, "descending by exchange": {"prefactor": "2.0e12, 2.0e12, 2.0e12, 2.0e12 (assumed to be that for hopping on the terrace, so these rates may be tenfold off or more)", "note": "The barrier is under 3 kT from 400 °C in r²SCAN+rVV10. The motion is then no longer by separate hops, and the rate is only a scale.", "r²SCAN+rVV10": "3.0e9, 1.1e10, 4.9e10, 1.1e11", "PBEsol": "1.5e9, 6.3e9, 3.3e10, 8.2e10", "RPBE": "1.8e9, 7.3e9, 3.7e10, 8.9e10", "fastest_over_slowest": "2, 1.8, 1.5, 1.4"}}, "sites_and_saddles_in_r²SCAN+rVV10": {"terrace site": {"nearest_neighbours_A": "2 Cu at 2.34, 1 Cu at 2.36", "distance_beyond_the_edge's_row_A": -3.64, "height_over_the_edge's_row_A": 1.86, "most_displaced_atom_of_the_slab": "Cu, by 0.04 Å", "adatom's_Bader_charge_e": 0.05, "adatom's_Hirshfeld_moment_muB": 0.0, "change_in_the_work_function_eV": -0.31, "atoms_around_the_adatom_A": "Cu 0.00 0.00 0.00; Cu 1.29 0.28 -1.93; Cu -1.29 0.29 -1.93; Cu 0.00 -1.85 -1.47; Cu 0.00 2.38 -2.28; Cu -2.50 -1.82 -1.45; Cu 2.52 -1.82 -1.45; Cu 0.00 0.57 -4.06; Cu -1.26 -1.58 -3.62; Cu 1.26 -1.58 -3.62; Cu -2.52 2.39 -2.32; Cu 2.53 2.39 -2.32"}, "saddle on the terrace": {"energy_over_the_terrace_site_eV": 0.061, "nearest_neighbours_A": "2 Cu at 2.29, 1 Cu at 2.63", "distance_beyond_the_edge's_row_A": -3.16, "height_over_the_edge's_row_A": 1.84, "most_displaced_atom_of_the_slab": "Cu, by 0.13 Å", "adatom's_Bader_charge_e": 0.05, "adatom's_Hirshfeld_moment_muB": 0.0, "change_in_the_work_function_eV": -0.32, "adatom's_rough_share_of_the_motion_along_the_path": 0.97, "atoms_around_the_adatom_A": "Cu 0.00 0.00 0.00; Cu -0.59 0.79 -2.07; Cu 0.75 -1.45 -1.61; Cu -1.75 -1.31 -1.46; Cu 1.91 0.72 -1.90; Cu -0.54 -3.49 -1.16; Cu -3.09 0.75 -1.98; Cu 0.70 2.86 -2.39; Cu 3.25 -1.37 -1.55; Cu -0.56 -1.12 -3.71; Cu -1.84 2.88 -2.41"}, "site at the brink": {"energy_over_the_terrace_site_eV": -0.069, "nearest_neighbours_A": "1 Cu at 2.30, 2 Cu at 2.38", "distance_beyond_the_edge's_row_A": -1.13, "height_over_the_edge's_row_A": 1.78, "most_displaced_atom_of_the_slab": "Cu, by 0.21 Å", "adatom's_Bader_charge_e": 0.01, "adatom's_Hirshfeld_moment_muB": 0.0, "change_in_the_work_function_eV": -0.3, "atoms_around_the_adatom_A": "Cu 0.00 0.00 0.00; Cu 0.00 -1.66 -1.59; Cu 1.26 0.66 -1.91; Cu -1.26 0.66 -1.91; In 2.50 -1.58 -1.02; In -2.51 -1.58 -1.02; Cu 0.00 2.75 -2.31; Cu 1.26 -1.26 -3.63; Cu -1.27 -1.26 -3.63; Cu 0.00 0.89 -4.04"}, "saddle of the descent by a hop": {"energy_over_the_terrace_site_eV": 0.553, "nearest_neighbours_A": "1 Cu at 2.22, 1 In at 2.72", "distance_beyond_the_edge's_row_A": 0.73, "height_over_the_edge's_row_A": 1.91, "most_displaced_atom_of_the_slab": "Cu, by 0.16 Å", "adatom's_Bader_charge_e": 0.0, "adatom's_Hirshfeld_moment_muB": 0.0, "change_in_the_work_function_eV": -0.36, "adatom's_rough_share_of_the_motion_along_the_path": 0.96, "atoms_around_the_adatom_A": "Cu 0.00 0.00 0.00; Cu -0.21 0.35 -2.18; In 2.29 0.14 -1.46; In -2.66 0.15 -1.46; Cu 1.06 2.46 -2.41; Cu -1.46 2.47 -2.41; Cu -0.20 -1.61 -3.65"}, "saddle of the descent by exchange": {"energy_over_the_terrace_site_eV": 0.097, "nearest_neighbours_A": "1 Cu at 2.32, 2 Cu at 2.38, 2 In at 2.72", "distance_beyond_the_edge's_row_A": -0.69, "height_over_the_edge's_row_A": 1.35, "most_displaced_atom_of_the_slab": "Cu, by 1.21 Å, with its neighbours 1 Cu at 2.25, 1 Cu at 2.32, 1 In at 2.66, 1 In at 2.67 Å", "adatom's_Bader_charge_e": -0.06, "adatom's_Hirshfeld_moment_muB": 0.0, "change_in_the_work_function_eV": -0.09, "adatom's_rough_share_of_the_motion_along_the_path": 0.23, "atoms_around_the_adatom_A": "Cu 0.00 0.00 0.00; Cu 0.02 -2.13 -0.93; Cu 1.26 1.25 -1.58; Cu -1.27 1.25 -1.58; In -2.41 -1.04 -0.69; In 2.42 -1.03 -0.68; Cu 1.22 -0.75 -3.24; Cu -1.24 -0.75 -3.24; Cu -0.01 3.31 -1.99; Cu 0.00 1.41 -3.70"}, "site at the step's foot": {"energy_over_the_terrace_site_eV": -0.704, "nearest_neighbours_A": "1 Cu at 2.36, 1 Cu at 2.42, 1 Cu at 2.45, 1 Cu at 2.47, 1 In at 2.61", "distance_beyond_the_edge's_row_A": 2.28, "height_over_the_edge's_row_A": -0.08, "most_displaced_atom_of_the_slab": "In, by 0.17 Å", "adatom's_Bader_charge_e": -0.02, "adatom's_Hirshfeld_moment_muB": 0.0, "change_in_the_work_function_eV": -0.07, "atoms_around_the_adatom_A": "Cu 0.00 0.00 0.00; Cu -1.16 0.31 -2.03; Cu 0.15 -1.83 -1.58; Cu 1.42 0.30 -1.97; Cu -1.08 2.19 -0.35; In 1.46 2.15 0.20; Cu -2.36 -1.81 -1.56; Cu 0.16 2.46 -2.47; Cu 2.66 -1.81 -1.57; In -3.60 2.06 0.07; Cu -3.65 0.29 -1.99; Cu -1.11 -1.49 -3.74"}, "saddle along the step's foot": {"energy_over_the_terrace_site_eV": -0.387, "nearest_neighbours_A": "1 Cu at 2.32, 1 Cu at 2.37, 1 Cu at 2.55, 1 In at 2.62", "distance_beyond_the_edge's_row_A": 2.78, "height_over_the_edge's_row_A": -0.11, "most_displaced_atom_of_the_slab": "In, by 0.10 Å", "adatom's_Bader_charge_e": 0.01, "adatom's_Hirshfeld_moment_muB": 0.0, "change_in_the_work_function_eV": -0.09, "adatom's_rough_share_of_the_motion_along_the_path": 0.89, "atoms_around_the_adatom_A": "Cu 0.00 0.00 0.00; Cu 0.31 0.82 -2.15; Cu -0.99 -1.35 -1.68; Cu 1.52 -1.29 -1.59; In 0.32 2.60 0.08; Cu -2.21 0.79 -2.01; Cu -2.21 2.72 -0.43; Cu 2.82 0.82 -2.03; Cu 0.29 -3.43 -1.23; Cu 2.82 2.75 -0.45; Cu 0.29 -1.00 -3.83; Cu -0.96 2.96 -2.54; Cu -3.49 -1.33 -1.66; Cu 1.55 2.96 -2.53"}, "rearranged structure": {"energy_over_the_terrace_site_eV": -0.945, "nearest_neighbours_A": "3 Cu at 2.46, 1 Cu at 2.47, 2 Cu at 2.48, 1 Cu at 2.53, 1 In at 2.71", "distance_beyond_the_edge's_row_A": 0.02, "height_over_the_edge's_row_A": 0.02, "most_displaced_atom_of_the_slab": "In, by 2.49 Å, with its neighbours 1 Cu at 2.64, 1 Cu at 2.68, 1 Cu at 2.71, 1 Cu at 2.73, 1 Cu at 2.74 Å", "adatom's_Bader_charge_e": -0.09, "adatom's_Hirshfeld_moment_muB": 0.0, "change_in_the_work_function_eV": -0.04, "atoms_around_the_adatom_A": "Cu 0.00 0.00 0.00; Cu -1.25 0.22 -2.10; Cu -2.46 0.00 -0.01; Cu 2.46 0.00 0.03; Cu 1.26 0.22 -2.11; Cu -1.25 2.10 -0.39; Cu 1.25 2.11 -0.39; Cu -0.03 -1.92 -1.65; In 1.26 -2.29 0.73; Cu 0.00 2.38 -2.54; Cu -2.53 -1.92 -1.61; Cu 2.55 -1.92 -1.66"}}, "clean_surface": {"work_function_eV": {"r²SCAN+rVV10": 4.71, "PBEsol": 4.67, "RPBE": 4.36}}, "free_atom": {"moment_muB": {"r²SCAN+rVV10": 1.0, "PBEsol": 1.0, "RPBE": 1.0}}, "notes_on_the_results": {"doubts": ["The search met a structure in which the atom has gone beneath the surface, or displaced or reacted with its atoms, and which is 0.24 eV lower in r²SCAN+rVV10. So any barriers are those of a metastable adatom, and the barrier to that structure, which wasn't calculated, may be lower."]}, "run_times": ["r²SCAN+rVV10 relaxation of a bulk metal in the DFT code (1 atoms): 8 s on 8 vCPUs (AMD EPYC).", "r²SCAN+rVV10 relaxation of a clean slab (80 atoms): 447 s on 16 vCPUs (AMD EPYC).", "search for sites and paths on the learned potential PET-MAD-S v1.6.0 (81 atoms): 387 s on 8 vCPUs (Intel Xeon).", "r²SCAN+rVV10 single points that steer the search in the DFT code, 5 runs (81 atoms): 49 to 214 s each on 16 vCPUs (AMD EPYC).", "search for sites and paths on the learned potential PET-MAD-S v1.6.0, corrected to the DFT points so far, 4 runs (81 atoms): 232 to 469 s each on 8 vCPUs (AMD EPYC, Intel Xeon).", "r²SCAN+rVV10 points that settle a minimum, and its search for lower states, in the DFT code, 5 runs (81 atoms): 498 to 688 s each on 16 vCPUs (AMD EPYC).", "r²SCAN+rVV10 points that settle a saddle, and its search for lower states, in the DFT code, 6 runs (81 atoms): 545 to 832 s each on 16 vCPUs (AMD EPYC).", "r²SCAN+rVV10 single point of a clean slab, with the search for lower states, in the DFT code (80 atoms): 675 s on 16 vCPUs (AMD EPYC).", "r²SCAN+rVV10 states of a free atom in the DFT code (1 atoms): 31 s on 8 vCPUs (AMD EPYC).", "r²SCAN+rVV10 single points for the adatom's vibrations in the DFT code, 6 runs (81 atoms): 273 to 479 s each on 16 vCPUs (AMD EPYC).", "PBEsol relaxation of a bulk metal in the DFT code (1 atoms): 7 s on 8 vCPUs (AMD EPYC).", "PBEsol relaxation of a clean slab, 2 runs (80 atoms): 52 to 363 s each on 16 vCPUs (AMD EPYC).", "PBEsol single point of a clean slab, with the search for lower states, in the DFT code (80 atoms): 569 s on 16 vCPUs (AMD EPYC).", "PBEsol states of a free atom in the DFT code (1 atoms): 11 s on 8 vCPUs (AMD EPYC).", "PBEsol points that settle a minimum, and its search for lower states, in the DFT code, 3 runs (81 atoms): 309 to 493 s each on 16 vCPUs (AMD EPYC).", "PBEsol points that settle a saddle, and its search for lower states, in the DFT code, 6 runs (81 atoms): 337 to 473 s each on 16 vCPUs (AMD EPYC).", "RPBE relaxation of a bulk metal in the DFT code (1 atoms): 6 s on 8 vCPUs (AMD EPYC).", "RPBE relaxation of a clean slab, 2 runs (80 atoms): 57 to 541 s each on 16 vCPUs (AMD EPYC).", "RPBE single point of a clean slab, with the search for lower states, in the DFT code (80 atoms): 365 s on 16 vCPUs (AMD EPYC).", "RPBE states of a free atom in the DFT code (1 atoms): 11 s on 8 vCPUs (AMD EPYC).", "RPBE points that settle a minimum, and its search for lower states, in the DFT code, 3 runs (81 atoms): 320 to 393 s each on 16 vCPUs (AMD EPYC).", "RPBE points that settle a saddle, and its search for lower states, in the DFT code, 6 runs (81 atoms): 416 to 483 s each on 16 vCPUs (AMD EPYC)."]}